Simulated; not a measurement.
{"formula": "LiSrMoF6", "space_group": "P312", "property": "magnetic ordering temperature, exchange couplings and magnons", "method": {"name": "r²SCAN+U (U = 2.7 eV on Mo) fit to collinear orders' energies, with a classical Monte Carlo", "program": "The DFT code and UppASD 6.0.2", "known_error": "On oxides and fluorides with a U it was mostly too low, and came within a quarter of the measured ordering temperature for 7 of 9 in our first test but only 1 of 11 in a second, where it gave 0.1 to 2 times the measured one, and it was far too high for a ferromagnetic iodide."}, "notes": ["These values belong to the calculated collinear order, which may well not be the real one, and another order would have others.", "The couplings are from the energies of collinear orders, with the relaxed crystal held. 16 runs were made, in cells of up to 36 atoms. The k-meshes have 18 to 48 points.", "The model leaves out anisotropy, which can hold a collinear order against a small gain.", "The Curie–Weiss temperature is much rougher than an ordering temperature, and can have the wrong sign where couplings compete.", "A coupling's neighbours are the number of such pairs that an atom of its first site has, on average.", "With the same couplings, quantum spins S would have mean-field and Curie–Weiss temperatures (S + 1)/S times as large as these classical ones.", "With a U the couplings and magnons may still be too strong. Classical spins order too low, which can hide that in the temperature.", "The remaining notes are on the crystal's structure and ground state.", "The gap in r²SCAN+U may be too narrow, but a U on Mo or W can also open a gap in a crystal that is really a metal.", "r²SCAN+U can choose the wrong magnetic order, or give one to a crystal that really has none."], "caution": "Some of these results are doubtful; see the notes after them.", "values": {"curie_temperature_K": null, "mean_field_temperature_K": null, "curie_weiss_temperature_K": -0.28, "model_keeps_the_order": false, "magnon_bandwidth_meV": null, "mean_spins_with_what_they_induce_μB": {"Mo": 3.0}, "chief_couplings": [{"pair": "Mo–Mo", "distance_Å": 5.26, "neighbours": 2, "J_meV": 0.02}, {"pair": "Mo–Mo", "distance_Å": 5.34, "neighbours": 6, "J_meV": -0.02}, {"pair": "Mo–Mo", "distance_Å": 7.5, "neighbours": 12, "J_meV": 0.0}]}, "structure": {"cell": {"a": 5.34, "c": 5.265}, "sites": [["Li", "1a", 0, 0, 0], ["Sr", "1d", "1/3", "2/3", 0.5], ["Mo", "1e", "2/3", "1/3", 0], ["F", "6l", 0.3308, 0.0222, 0.7865]], "relaxed_in": "r²SCAN+U (U = 2.7 eV on Mo)", "starting_structure": "a calculated one from the Alexandria database"}, "ground_state": {"method": "r²SCAN+U", "program": "dft", "energy_above_hull_meV_per_atom": 4, "magnetic_order": "ferromagnetic", "kind_of_order_is_decided_in_this_method": false}, "notes_on_the_results": {"notes": ["They are fitted to E = −Σ J e·e over pairs of unit vectors, so a positive J favours parallel spins. There are 5 couplings, out to 9.2 Å, which take in those of longer bonds. Of the couplings, 1 is too small to tell from none, and taken as none. The fit misses the energies by 0.00 meV per spin, where those energies span 0.12 meV per spin. One of the orders lies 0.07 meV per spin below the calculated order.", "All of one atom's couplings add up to: Mo −0.07 meV.", "Cooled in UppASD, the model ends in a spiral with a period of about 8.0 Å, 0.08 meV per spin below this order. In that state the Mo–Mo pairs at 5.34 Å that are parallel in this order have a mean cosine of −0.50, and the Mo–Mo pairs at 7.50 Å that are parallel in this order have a mean cosine of −0.50.", "In a classical Monte Carlo (UppASD) the cooled state orders at 0.19 K, against 0.35 K in mean field. Since that state isn't the collinear order that was calculated, neither of its temperatures is given as a value.", "The remaining notes are on the crystal's structure and ground state.", "The magnetic order is undecided, since the lowest states are too close to rank with confidence.", "The gap depends on the order: in r²SCAN+U and on the same k-points, another state, with opposed spins and no net moment, has a gap that is 0.14 eV wider."]}, "run_times": {"this_property": ["r²SCAN+U single point, 6 runs (18 atoms, spin-polarised): from 11 s (48 k-points) to 26 s (36 k-points) on 4 vCPUs, summing to 1.8 min.", "r²SCAN+U single point, 10 runs (36 atoms, spin-polarised): from 10 s (18 k-points) to 18 s (24 k-points) on 16 vCPUs (Intel Xeon), summing to 2.4 min.", "UppASD, classical Heisenberg Monte Carlo temperature scan with the model's ground state (1 spin and 10 couplings per cell, supercells of some thousands of spins): 34 s on 16 vCPUs (Intel Xeon).", "Together these used 55 vCPU-minutes."]}}